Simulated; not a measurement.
{"step": "cyclo[CH2CHCHCHCHCH]* → C6H6* + H*", "abbreviations": {"C6H6": "benzene, C6H6"}, "face": "Mo(321)", "about": "Part of a network of reactions for the thermal atomic layer deposition of Mo on itself. The slab was cut from the crystal at rev-vdW-DF2's lattice (a = 3.149 Å), and is 8.2 Å thick, with its lowest 45% of atoms held. It has narrow (110) terraces, between close-packed steps. In rev-vdW-DF2's tests of this slab with Cl, CO and an adatom, a finer k-mesh than the energies' moved an energy of adsorption by up to 0.02 eV (0.9%), a wider cell (where the site was the same) by 0.010 eV (0.5%), and more held layers by 0.007 eV (0.4%), where the percentages are of those energies' mean size.", "method": "Plane-wave PAW DFT in our DFT code. rev-vdW-DF2 made the structures and vibrations, from starts that learned potentials proposed, and r²SCAN+rVV10, optB88-vdW and RPBE are single points on those structures. optB88-vdW is close kin to rev-vdW-DF2, so their agreement shows little, and RPBE has no dispersion, so it binds large fragments too weakly. A star marks what is adsorbed. Each fragment is alone in its cell on a clean face, where a film that grows is crowded and rough. Energies are electronic, with no zero-point energy unless they say so. The slab is Mo66, with its lowest 30 atoms held, in a cell of 1.11 nm² by 25 Å, with a dipole correction. Its k-mesh is 2×2 shifted for structures and 3×3 for energies, which are extrapolated from a Gaussian smearing of 0.2 eV. Each energy had a search for lower electronic states. rev-vdW-DF2's also tested for a magnet, and the other methods have spin only where it found one. Wavenumbers are with the slab held still, so by the reduced mass the stretch of a bond to one of its atoms is too low, by up to about half where that atom is much the lighter. Reactants and products are each at their lowest found, and apart, from runs that aren't among those timed here. Atoms count as bonded within 1.22 times the sum of their covalent radii plus 0.1 Å, and hollows of different stacking aren't told apart.", "search": "The learned potential PET-MAD began 18 scans and 40 guesses with the bonds half made, and refined the lowest, which it also tried at 24 other places. Another learned potential climbed from 32 copies of the lowest tops. DFT tried 4 of the lowest paths, and a lower one may exist. Moves between sites and conformers are taken to be faster than the step. One calculator jumped between all these structures, which is the likely cause of any warning on its trajectory's energy.", "known_errors": ["Against 15 barriers of small molecules on Ru, Rh, Ir and NiAl, derived from measurements (three are those of functionals that match molecular beams, one of them RPBE), the mean absolute error was 0.41 eV (46% of the mean size) in rev-vdW-DF2, 0.50 (55%) in r²SCAN+rVV10, 0.35 (39%) in optB88-vdW and 0.16 (18%) in RPBE. On average rev-vdW-DF2 put the 7 from the gas 0.56 eV (77%) too low, the 5 splittings on the surface 0.29 eV (31%) too low and the 3 recombinations 0.28 eV (22%) too high. In rev-vdW-DF2, 29 differences between them of over 0.2 eV (0.87 on average) were 58% off, and 86% had the right sign. So rev-vdW-DF2 missed our pass mark (0.2 eV and 25%, with differences under 50% off and 85% right in sign). RPBE met it. Trends between faces are barely tested. No measured case had a halogen, a precursor or a large ligand, or was on Mo or a silicide.", "A random 162 steps were searched again on PET-MAD alone, about three times as hard and from another seed. In rev-vdW-DF2 its top was over 0.1 eV lower (about 14% of a typical barrier) in 24, and that much higher in 11. Only 10 of the lower ones were converged saddles that lead to the products, and those were at most 0.5 eV lower.", "As a test of the program alone, VASP made r²SCAN+rVV10 single points on the same structures for 1099 steps of smaller fragments without spin. Its barriers differed from our DFT code's by a mean 0.004 eV (0.6% of their mean size), and by at most 0.03."], "outcome": "The top is a saddle that was converged on DFT's forces, with a negative curvature along its mode. DFT relaxations from its two sides gave the structures before and after it. Those could stop at 0.05 eV/Å, so either may be a shelf and no true minimum.", "top_above_the_reactants_eV": {"rev-vdW-DF2": 0.21, "r²SCAN+rVV10": 0.22, "optB88-vdW": 0.26, "RPBE": 0.3, "range": "0.09 eV, 36% of their mean size (0.05 eV without RPBE)"}, "reaction_energy_eV": {"rev-vdW-DF2": -0.72, "r²SCAN+rVV10": -0.81, "optB88-vdW": -0.69, "RPBE": -0.58, "range": "0.23 eV, 33% of their mean size (0.12 eV without RPBE)", "signs": "agree"}, "rates": {"about": "By transition-state theory, at kT/h over the highest in free energy of the top and the two sides, with no tunnelling, diffusion or count of equivalent paths. Where two fragments meet, a constant is per site, and is to be multiplied by both coverages. The adsorbate's atoms vibrate harmonically on a rigid slab, with imaginary modes and those under 50 cm⁻¹ raised to that, which understates the entropy of what is loosely bound.", "°C": [200, 300, 400], "forward": {"rev-vdW-DF2_zero_point_change_to_the_top_eV": -0.13, "rev-vdW-DF2_prefactor_over_the_top_at_300_°C_per_s": "9.4e+12", "log10_rate_constant_per_s": {"rev-vdW-DF2": [12.0, 12.3, 12.5], "r²SCAN+rVV10": [11.9, 12.2, 12.4], "optB88-vdW": [11.5, 11.8, 12.1], "RPBE": [11.1, 11.5, 11.8], "range": [0.9, 0.8, 0.7], "range_without_RPBE": [0.5, 0.5, 0.4]}}, "backward": {"rev-vdW-DF2_zero_point_change_to_the_top_eV": 0.02, "rev-vdW-DF2_prefactor_over_the_top_at_300_°C_per_s": "8.3e+12", "log10_rate_constant_per_s": {"rev-vdW-DF2": [2.8, 4.6, 5.9], "r²SCAN+rVV10": [1.7, 3.7, 5.1], "optB88-vdW": [2.6, 4.4, 5.7], "RPBE": [3.3, 5.0, 6.2], "range": [1.6, 1.3, 1.1], "range_without_RPBE": [1.1, 0.9, 0.8]}}}, "in_rev-vdW-DF2": {"apart": {"cyclo[CH2CHCHCHCHCH]*": "C to 1 Mo (×2); C to 2 Mo (×3)", "C6H6*": "C to 2 Mo (×4); C to 1 Mo (×2)", "H*": "H to 2 Mo"}, "along_the_path": {"before": {"eV_against_the_top_on_the_structures_mesh": -0.13, "parting_C7–H8_Å": 1.16, "bonded": "C to 2 Mo (×3); C to 1 Mo (×3); H to 1 Mo"}, "top": {"eV_against_the_top_on_the_structures_mesh": 0.0, "parting_C7–H8_Å": 1.45, "bonded": "C to 2 Mo (×2); C to 1 Mo (×4); H to 1 Mo"}, "after": {"eV_against_the_top_on_the_structures_mesh": -0.66, "parting_C7–H8_Å": 2.42, "bonded": "C to 2 Mo (×4); C to 1 Mo (×2); H to 2 Mo"}}, "at_the_top": {"bonds_to_the_slab_Å": {"C1–Mo(s)": [2.54, 2.6], "C3–Mo(s)": [2.21], "C5–Mo(s)": [2.4, 2.43], "C7–Mo(s)": [2.27], "H8–Mo(s)": [1.83], "C10–Mo(s)": [2.35], "C12–Mo(s)": [2.44]}, "own_bonds_Å": {"C1–C3": 1.43, "C3–C5": 1.47, "C5–C7": 1.5, "C7–C10": 1.48, "C1–C12": 1.45, "C10–C12": 1.46}, "bader_charge_e": -1.06, "bader_charges_e": {"C1": -0.18, "C3": -0.19, "C5": -0.26, "C7": -0.11, "C10": -0.21, "C12": -0.2}, "work_function_eV": {"clean": 4.45, "with_it": 3.83}, "d_band_centre_of_the_bonded_atoms_when_clean_eV": -0.18, "largest_move_of_a_slab_atom_Å": 0.14, "wavenumbers_cm-1": "918i 89 99 158 241 283 300 414 512 525 551 635 685 716 777 793 804 841 861 910 920 967 1053 1076 1085 1113 1212 1273 1312 1343 1354 1386 1704 2962 3029 3035 3038 3052 3062", "structure_Å": "C1 0.00 0.00 1.80; H2 0.41 -0.98 2.07; C3 0.72 1.17 2.21; H4 1.64 1.07 2.79; C5 0.07 2.48 2.07; H6 0.61 3.31 2.54; C7 -1.42 2.52 2.21; H8 -2.02 3.71 1.63; H9 -1.80 2.87 3.18; C10 -2.11 1.36 1.61; H11 -3.18 1.27 1.85; C12 -1.41 0.08 1.47; H13 -2.01 -0.82 1.59; Mo(s) 0.00 -0.84 -0.66; Mo(s) 1.03 1.53 0.06; Mo(s) -1.04 3.35 0.13; Mo(s) -1.95 1.03 -0.71"}}, "run_times": ["a search for a fragment's poses with the learned potential PET-MAD (79 atoms): 673 s on 16 vCPUs (Intel Xeon).", "a search for a step's saddles with the learned potential PET-MAD (79 atoms): 354 s on 16 vCPUs (Intel Xeon).", "rev-vdW-DF2 search for a saddle and its ends in our DFT code, with the learned potential PET-MAD choosing the steps, 2 runs (79 atoms): 373 to 2,250 s each on 16 vCPUs (AMD EPYC, Intel Xeon).", "rev-vdW-DF2 relaxation of a slab in our DFT code (66 atoms): 29 s on 16 vCPUs (AMD EPYC).", "rev-vdW-DF2 single point on a slab in our DFT code, with a search for lower electronic states, 3 runs (66 to 79 atoms): 16 to 1,051 s each on 16 vCPUs (AMD EPYC, Intel Xeon).", "r²SCAN+rVV10 single point on a slab in our DFT code, with a search for lower electronic states, 2 runs (66 to 79 atoms): 117 to 339 s each on 16 vCPUs (AMD EPYC, Intel Xeon).", "optB88-vdW single point on a slab in our DFT code, with a search for lower electronic states, 2 runs (66 to 79 atoms): 36 to 135 s each on 16 vCPUs (AMD EPYC, Intel Xeon).", "RPBE single point on a slab in our DFT code, with a search for lower electronic states, 2 runs (66 to 79 atoms): 34 to 42 s each on 16 vCPUs (AMD EPYC).", "searches for saddles and their ends with a learned potential, and not DFT (79 atoms): 18 s on one shared H100.", "rev-vdW-DF2 force constants of an adsorbate by finite differences in our DFT code, 3 runs (79 atoms): 371 to 992 s each on 16 vCPUs (AMD EPYC, Intel Xeon)."]}